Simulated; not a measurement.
{"formula": "Bi4Se3S3", "space_group": "Pmc2_1", "property": "point defect", "of": {"defect": "Se on Bi's site", "site": ["Bi", "2b", 0.5, 0.2114, 0.6505]}, "method": {"name": "HSE06 supercell at one k-point, with the atoms held where r²SCAN+rVV10 left them after a search in PBEsol, and corrected for its size", "program": "VASP 6.6.1, with our DFT code for the band gap and the permittivities, and pydefect 0.10.1 for the correction", "known_error": "This sort of defect wasn't checked systematically, but donors' levels deeper than 0.1 eV were 0.3 eV from measured ones on average, and anion vacancies' 0.5 eV."}, "notes": ["Charges from +1 to −1 were calculated, in a supercell of 60 atoms whose images lie 11.3 Å apart. There, at one mean-value k-point, away from Γ, VASP relaxed 14 defect structures with PBEsol, and then, with r²SCAN+rVV10, the best at each charge that the defect held. A relaxation stops, often at its first step in the second functional, once it is predicted to gain under 4 meV more in the first or 8 meV in the second, and that gain is counted. One that runs out of steps may have up to 50 meV left. The size correction (after Kumagai and Oba) uses a static permittivity of 20 to 107 by axis. Of three sites it is on the one that is lowest at a charge of +1, by 0.23 and 0.23 eV in PBEsol. Its other charges were started only there, and on another site its levels may differ. Of the four sites that Bi has, only three were calculated.", "Only the nearest neighbours are listed, so longer bonds may be left out.", "The remaining notes are on the crystal's structure and ground state.", "Without spin–orbit coupling, the gap in r²SCAN+rVV10 of a compound of Pb, Bi or Po can be far wider than the real one, as it is in PbTe and Bi₂Te₃.", "With spin–orbit coupling a gap in r²SCAN+rVV10 is usually too narrow, so it needn't be nearer the real one than the gap without."], "values": {"host_band_gap_eV": 1.68, "stable_charges": [1, -1], "further_charges_may_be_stable": true, "transition_levels": [{"charges": "+1/-1", "above_valence_band_eV": 1.12, "below_conduction_band_eV": 0.57}]}, "structure": {"cell": {"a": 4.062, "b": 11.312, "c": 11.572}, "sites": [["Bi", "2a", 0, 0.0877, 0], ["Bi", "2a", 0, 0.2911, 0.3265], ["Bi", "2b", 0.5, 0.2114, 0.6505], ["Bi", "2b", 0.5, 0.4215, 0.9702], ["Se", "2a", 0, 0.0469, 0.7099], ["Se", "2a", 0, 0.3846, 0.5433], ["Se", "2b", 0.5, 0.1177, 0.4337], ["S", "2a", 0, 0.3075, 0.8651], ["S", "2b", 0.5, 0.1991, 0.1063], ["S", "2b", 0.5, 0.4456, 0.2738]], "relaxed_in": "r²SCAN+rVV10", "starting_structure": "a calculated one from the Materials Project"}, "ground_state": {"method": "r²SCAN+rVV10", "program": "our DFT code", "energy_above_hull_meV_per_atom": 11, "magnetic_order": "none"}, "notes_on_the_results": {"notes": ["VASP then ran HSE06 on four of the defect's structures and on the perfect cell, with the atoms held. Those are the states that were stable in r²SCAN or might become so, and the hybrid hasn't tested any other charge. The valence-band top is the perfect cell's highest level, moved by r²SCAN's step from its k-point to the true top, and the gap of 1.7 eV is HSE06's by our DFT code. These values leave out spin–orbit coupling, which narrows the ground state's gap by 0.51 eV.", "As the Fermi level rises through the gap, the defect's charge goes from +1 to −1. (+1/−1) lies 1.12 eV above the valence-band top and 0.57 eV below the conduction-band bottom. It takes more than one electron at once, but there the charge 0 lies 0.09 eV higher, so near that a negative U isn't shown.", "Counting from the valence-band top, the study from r²SCAN+rVV10's energies, in the same gap, has (+1/−1) at 1.03 eV.", "At a charge of +1, it has 5 Se at 2.38 to 3.21 Å, where Bi had 5 Se at 2.72 to 3.08 Å, and lies 0.5 Å off the site. At a charge of −1, it has 2 Se at 2.42 Å, where Bi had 5 Se at 2.72 to 3.08 Å (of which 3 Se are now 3.55 to 4.04 Å away), and lies 1.2 Å off the site."]}, "run_times": {"this_property": ["Our DFT code, r²SCAN single point, 2 runs (20 atoms): 25 s (20 k-points) and 49 s (84 k-points) on 4 vCPUs (AMD EPYC).", "Our DFT code, r²SCAN single point with band energies, 2 runs (20 atoms, 20 k-points): 19 s (bands at 18 k-points) and 28 s (bands at 59 k-points) on 16 vCPUs (AMD EPYC).", "Our DFT code, r²SCAN single point with band energies, 2 runs (20 atoms): 31 s (20 k-points, bands at 7 k-points) and 41 s (63 k-points, bands at 4 k-points) on 4 vCPUs (AMD EPYC).", "Our DFT code, HSE06 single point with band energies (20 atoms, 32 k-points, bands at 3 k-points): 3.5 min on 32 vCPUs (AMD EPYC).", "Our DFT code, r²SCAN DFPT Γ-point phonons, permittivity and Born charges with their ground state (20 atoms, 40 k-points, further k-points of its own for the field's response): 5.7 min on 16 vCPUs (AMD EPYC).", "pydefect, finite-size charge corrections, 18 runs: 2 to 4 s each on 4 vCPUs, summing to 50 s.", "Its runs, timed or not, include those on the perfect crystal, and the semilocal search for the defect's structures."]}}